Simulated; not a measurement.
{"formula": "Mn2Fe", "space_group": "P-62m", "property": "optical response and colour of a metal", "method": {"name": "r²SCAN", "program": "dft", "known_error": "In our tests on 21 metals, its reflectance near 633 nm missed the measured one by 4 percentage points in the median, but by 19 to 28 in copper, TiN and AuAl₂, and in an earlier test by 38 in VN."}, "notes": ["The spectrum is that of independent particles, without local fields or spin–orbit coupling. The free electrons' damping isn't calculated, but taken as 0.1 eV. The transitions between bands are smeared by 0.1 eV, and their lifetimes, which would smooth peaks and dips, are left out.", "A reflectance is a flat surface's at normal incidence, and the colour is that of its mirror reflection in daylight. They and ε are means over polarisations. The film is free-standing and has that mean ε, and the sunlight is AM1.5G. The sphere is far smaller than the wavelength, and a value for a range is a mean over photon energy.", "These are the figures of the magnetic order that is given, and can change much with that order. The plasma energy and colour can be far off if the moments are false.", "The lowest plasmon is taken as the first energy at which ε₁ rises through zero with an ε₂ under 2, or under 5 if that zero is sharp. The strongest peak of energy loss can lie far higher. Over 8 eV ε₁ often grazes zero, so the plasmon can be many eV wide, and another zero could have counted. Its energy hasn't been tested against measurement.", "The remaining notes are on the crystal's structure and ground state.", "r²SCAN puts the magnetic metals Cr, Fe and Co too low in energy beside many of their compounds, so one that has been made can seem unstable, most of all where that element is among its competing phases.", "r²SCAN can give a metal moments that are too large, or that the real one lacks, and can choose the wrong order.", "r²SCAN's large moments on Mn made several metals' volumes over 5% too large in our tests."], "caution": "The crystal's structure or ground state is in some doubt; see the notes after the results.", "values": {"unscreened_plasma_energy_of_free_electrons_eV": 4.61, "least_unscreened_plasma_energy_over_polarisations_eV": 4.35, "polarisation_of_plasmon_and_onset": "along c", "lowest_plasmon_eV": 8.91, "interband_onset_eV": null, "reflectance_percent": {"450 nm": 55, "550 nm": 59, "633 nm": 59, "650 nm": 59}, "permittivity_at_633_nm": {"ε1": -3.4, "ε2": 24}, "interband_ε2": {"0.5 eV": 18, "0.75 eV": 8.6, "1 eV": 24, "1.25 eV": 36, "1.5 eV": 30, "2 eV": 23, "3 eV": 12, "5 eV": 7.3}, "plasmonic_quality_−ε1/ε2_at_633_nm": 0.14, "colour_CIELAB": {"L*": 81, "a*": -1, "b*": 3, "C*": 3}, "sunlight_absorbed_by_an_opaque_piece_percent": 41, "daylight_through_a_10_nm_film_percent": 21, "width_of_hyperbolic_range_eV": 0.0, "absorption_of_a_small_sphere_in_water_um2_per_um3": {"400 to 700 nm": 16, "700 to 1350 nm": 4.3}, "mean_interband_ε2_from_800_to_2500_nm": 23}, "structure": {"cell": {"a": 7.42, "c": 2.626}, "sites": [["Mn", "3f", 0.3554, 0, 0], ["Mn", "3g", 0.6901, 0, 0.5], ["Fe", "1a", 0, 0, 0], ["Fe", "2d", "1/3", "2/3", 0.5]], "relaxed_in": "r²SCAN", "starting_structure": "a calculated one from the Alexandria database"}, "ground_state": {"method": "r²SCAN", "program": "dft", "energy_above_hull_meV_per_atom": 151, "magnetic_order": "ferromagnetic"}, "notes_on_the_results": {"notes": ["The free electrons' plasma energy is 4.61 eV (4.3 across c and 5.1 along c). The plasmon is given for light polarised along c, where the crystal conducts best. That polarisation's ε₁ first rises through zero at 0.83 eV, but with an ε₂ of 16 that is too damped to count as a plasmon. The lowest zero that is sharp, or has little loss, is the plasmon at 8.91 eV.", "Up to 8 eV, the mean ε₂ of the transitions between bands has local peaks of 35 at 1.3 eV and 5.5 at 7.6 eV. For light polarised along c, the ε₂ of the transitions between bands is already over 1 at 0.3 eV, the lowest energy that is looked at, so no onset is given. A clear window, in which it stays under 1 just above the plasmon, is looked for only where the plasmon lies under 5 eV.", "At 633 nm, depending on the polarisation, it reflects 61% across c and 54% along c, a contrast of 7 points.", "The absorption of a small sphere of it in water has no strong, clear peak between 0.5 and 5 eV, but rises to 73 μm² per μm³ by 5 eV. The sphere's plasmon needs ε₁ near −3.5 and a small ε₂.", "From 1.80 eV to 2.19 eV, ε₁ is negative for one polarisation and positive for another, and that is the widest of several such stretches. But to count as hyperbolic it has to be larger in size than ε₂ in both, and no such range is 0.05 eV wide. Within that stretch it comes nearest at 2.08 eV, where ε is −6.0 + 23i across c and 1.6 + 20i along c.", "The remaining notes are on the crystal's structure and ground state.", "Another structure of this formula, one from Alexandria in space group I4/mmm, lies 100 meV per atom below the crystal."]}, "run_times": {"this_property": ["r²SCAN single point with independent-particle optics (9 atoms, 931 k-points, 173 bands, k·p interpolation between the k-points, spin-polarised): 9.7 min on 4 vCPUs (Intel Xeon)."]}}